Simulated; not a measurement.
{"formula": "SrGe2", "space_group": "P-3m1", "property": "relaxed structure and ground state", "method": {"name": "LDA", "program": "dft", "in_general": "The crystal is relaxed with density functional theory in a plane-wave PAW code, using LDA, the local density approximation, with spin. DFT starts from a learned potential's guess (PET-MAD or PET-OMat) where that lies near the starting structure, and from the starting structure too where the guess goes far. A few collinear magnetic orders are tried wherever a moment survives, and the relaxation keeps the starting symmetry unless such an order lowers it. All this is at 0 K, for perfectly ordered crystals, without zero-point energy, spin–orbit coupling, a Hubbard U or long-range dispersion forces.", "caveats": ["Its PAW files were made for PBE, and in tests two programs' LDA formation energies typically differed by 0.01 eV per atom, and by 0.02 in oxides."]}, "structure": {"cell": {"a": 4.068, "c": 4.984}, "sites": [["Sr", "1a", 0, 0, 0], ["Ge", "2d", "1/3", "2/3", 0.4027]], "relaxed_in": "LDA", "starting_structure": "a measured one from the Crystallography Open Database", "before_relaxation": {"space_group": "P-3m1", "cell": {"a": 4.104, "c": 5.165}, "sites": [["Sr", "1a", 0, 0, 0], ["Ge", "2d", "1/3", "2/3", 0.406]]}}, "values": {"volume_Å3_per_atom": 23.81, "density_g_per_cm3": 5.41, "formation_energy_eV_per_atom": -0.576, "band_gap_eV": 0.0, "magnetic_order": "none"}, "measured": ["Measured at an unlisted temperature: a = 4.104 Å and c = 5.165 Å (Zeitschrift für Naturforschung B 34, 524, 1979; COD 7221212). That crystal was made under high pressure. The relaxed volume is 5.2% smaller. In the measured cell, the relaxed fractional coordinates put every atom within 0.02 Å of its measured place."], "notes_on_the_results": {"notes": ["Relaxed SrGe₂: space group P-3m1, 3 atoms in the primitive cell, 23.81 Å³ per atom, 5.41 g/cm³", "Neighbours: Sr has 6 Ge at 3.09 Å [octahedron, angles 82 to 98°]. Ge has 3 Ge at 2.54 Å and 3 Sr at 3.09 Å.", "Formation energy: −0.576 eV per atom, from fcc Sr (space group Fm-3m) and Ge (space group Fd-3m).", "Magnetism: no moments survive from a start with parallel spins.", "Band gap (LDA): none, as the valence and conduction bands overlap, by at least 0.54 eV. The density of states at the Fermi level, averaged over about 0.1 eV, is 0.13 per eV per atom."]}, "run_times": {"this_calculation": ["LDA single point, 3 runs (3 atoms): from 5 s (144 k-points, spin-polarised) to 5 s (525 k-points, light settings) on 4 vCPUs (Intel Xeon), summing to 15 s.", "LDA relaxation (3 atoms, 486 k-points, 6 steps): 7 s on 4 vCPUs (Intel Xeon).", "LDA relaxation (3 atoms, 3,584 k-points, 5 steps): 8 s on 16 vCPUs (AMD EPYC).", "LDA single point with band energies, 4 runs (3 atoms, 800 k-points): from 6 s (bands at 49 k-points) to 8 s (bands at 359 k-points) on 4 vCPUs, summing to 28 s.", "Together these used 5.5 vCPU-minutes."]}}